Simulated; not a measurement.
{"formula": "LaPd6Au5", "space_group": "Immm", "property": "optical response and colour of a metal", "method": {"name": "r²SCAN", "program": "dft", "known_error": "In our tests on 21 metals, its reflectance near 633 nm missed the measured one by 4 percentage points in the median, but by 19 to 28 in copper, TiN and AuAl₂, and in an earlier test by 38 in VN."}, "notes": ["The spectrum is that of independent particles, without local fields or spin–orbit coupling. The free electrons' damping isn't calculated, but taken as 0.1 eV. The transitions between bands are smeared by 0.1 eV, and their lifetimes, which would smooth peaks and dips, are left out.", "A reflectance is a flat surface's at normal incidence, and the colour is that of its mirror reflection in daylight. They and ε are means over polarisations. The film is free-standing and has that mean ε, and the sunlight is AM1.5G. The sphere is far smaller than the wavelength, and a value for a range is a mean over photon energy.", "r²SCAN puts the filled d bands of Au too high, so any transitions from them begin too low, in a true metal by some tenths of an eV. r²SCAN misplaces the f levels of La, so the transitions from or to them are unreliable.", "The lowest plasmon is taken as the first energy at which ε₁ rises through zero with an ε₂ under 2, or under 5 if that zero is sharp."], "values": {"unscreened_plasma_energy_of_free_electrons_eV": 3.93, "least_unscreened_plasma_energy_over_polarisations_eV": 3.47, "polarisation_of_plasmon_and_onset": "along b", "lowest_plasmon_eV": null, "interband_onset_eV": null, "reflectance_percent": {"450 nm": 53, "550 nm": 52, "633 nm": 56, "650 nm": 56}, "permittivity_at_633_nm": {"ε1": -2.3, "ε2": 20}, "interband_ε2": {"0.5 eV": 81, "0.75 eV": 39, "1 eV": 26, "1.25 eV": 23, "1.5 eV": 24, "2 eV": 19, "3 eV": 13, "5 eV": 6.7}, "plasmonic_quality_−ε1/ε2_at_633_nm": 0.12, "colour_CIELAB": {"L*": 78, "a*": 2, "b*": 0, "C*": 2}, "sunlight_absorbed_by_an_opaque_piece_percent": 42, "daylight_through_a_10_nm_film_percent": 25, "width_of_hyperbolic_range_eV": 0.0, "absorption_of_a_small_sphere_in_water_um2_per_um3": {"400 to 700 nm": 16, "700 to 1350 nm": 5.6}, "mean_interband_ε2_from_800_to_2500_nm": 34}, "structure": {"cell": {"a": 4.346, "b": 7.417, "c": 12.872}, "sites": [["La", "2a", 0, 0, 0], ["Pd", "4h", 0, 0.2331, 0.5], ["Pd", "8l", 0, 0.258, 0.1696], ["Au", "2d", 0.5, 0, 0.5], ["Au", "4i", 0, 0, 0.3294], ["Au", "4j", 0.5, 0, 0.1667]], "relaxed_in": "r²SCAN", "starting_structure": "a calculated one from the Alexandria database"}, "ground_state": {"method": "r²SCAN", "program": "dft", "energy_above_hull_meV_per_atom": 36, "magnetic_order": "none"}, "notes_on_the_results": {"notes": ["The free electrons' plasma energy is 3.93 eV (3.8 along a, 4.4 along b and 3.5 along c). The plasmon is given for light polarised along b, where the crystal conducts best. That polarisation's ε₁ first rises through zero at 2.06 eV, but with an ε₂ of 15 that is too damped to count as a plasmon. That polarisation has no plasmon up to 24 eV.", "For light polarised along b, the ε₂ of the transitions between bands is already over 1 at 0.3 eV, the lowest energy that is looked at, so no onset is given.", "At 633 nm, by axis, ε is 0.26 + 23i along a, −1.6 + 16i along b and −5.7 + 22i along c. Depending on the polarisation, it reflects 56% along a, 52% along b and 60% along c, a contrast of 8 points.", "The absorption of a small sphere of it in water has no strong, clear peak between 0.5 and 5 eV, but rises to 66 μm² per μm³ by 5 eV. The sphere's plasmon needs ε₁ near −3.5 and a small ε₂.", "From 1.08 eV to 1.97 eV, ε₁ is negative for one polarisation and positive for another, and that is the widest of several such stretches. But to count as hyperbolic it has to be larger in size than ε₂ in both, and no such range is 0.05 eV wide. Within that stretch it comes nearest at 1.48 eV, where ε is 5.4 + 23i along a, −5.0 + 21i along b and 4.1 + 30i along c."]}, "run_times": {"this_property": ["r²SCAN single point with independent-particle optics (12 atoms, 300 k-points, 150-point k-mesh for the optics, 213 bands, k·p interpolation between the k-points): 4.3 min on 4 vCPUs (AMD EPYC)."]}}